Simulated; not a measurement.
{"formula": "Ca5In2Ga2", "space_group": "Cmce", "property": "plasma frequency and Fermi velocity", "method": {"name": "r²SCAN", "program": "The DFT code and BoltzTraP2 26.3.1", "known_error": "In our tests on 28 metals, its plasma frequencies missed the measured ones by 13% in the median and were mostly too high, most of all in the magnets Fe and FeSn, at 1.7 and 2.6 times the measured."}, "notes": ["BoltzTraP2 interpolated the bands from 1269 irreducible k-points. The sums over the Fermi surface are at 300 K, without spin–orbit coupling. The plasma frequency is Drude's, unscreened. All electrons are taken to have one mean free path λ, which isn't calculated. Correlations that make electrons heavier are left out."], "structure": {"cell": {"a": 16.989, "b": 8.2, "c": 7.597}, "sites": [["Ca", "4a", 0, 0, 0], ["Ca", "16g", 0.1316, 0.1897, 0.3158], ["In", "8d", 0.2202, 0, 0], ["Ga", "8f", 0, 0.119, 0.5941]], "relaxed_in": "r²SCAN", "starting_structure": "a calculated one from the Alexandria database"}, "values": {"plasma_frequency_eV": 2.64, "rms_fermi_velocity_1e5_m_per_s": 4.02, "resistivity_times_mean_free_path_1e-16_ohm_m2": 30.9, "lowest_plasma_frequency_eV": 2.16, "highest_plasma_frequency_eV": 2.91, "resistivity_times_mean_free_path_along_best_axis_1e-16_ohm_m2": 27.4, "resistivity_times_mean_free_path_along_worst_axis_1e-16_ohm_m2": 40.3}, "ground_state": {"method": "r²SCAN", "program": "dft", "energy_above_hull_meV_per_atom": 95, "magnetic_order": "none"}, "notes_on_the_results": {"notes": ["The plasma frequency is 2.91 eV along c, 2.80 along b and 2.16 along a, with a root mean square of 2.64. On their own k-mesh, these sums have 0.49 states per eV and atom at the Fermi level.", "The resistivity times λ is 27.4 × 10⁻¹⁶ Ω m² along b, 28.0 along c and 40.3 along a, with a harmonic mean of 30.9."]}, "run_times": {"this_property": ["r²SCAN single point with band energies, 9 runs (18 atoms, 90 k-points): from 13 s (bands at 80 k-points) to 4.0 min (bands at 1,269 k-points) on 16 vCPUs, summing to 10 min.", "BoltzTraP2, band interpolation and Boltzmann transport, 5 runs (18 atoms, 10 bands): from 2 s (36 irreducible k-points) to 11 s (1,269 irreducible k-points) on 4 vCPUs (AMD EPYC), summing to 22 s.", "Together these used 2.8 vCPU-hours."]}}